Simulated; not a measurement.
{"formula": "CrAg8", "space_group": "I4/mmm", "property": "magnetic ground state among collinear orders", "method": {"name": "r²SCAN", "program": "dft", "known_error": "On metals of V to Ni other than oxides and halides in our tests, it told rightly whether a magnet has a net moment or is an antiferromagnet in 82 of 96, made strong magnets' net moments 14% too large on average, and gave moments to 13 of 22 that have no magnetic order. Its competing phases and elements may have used any of our builds. Put on one zero, their energies agreed within 0.13 meV per atom in nine of ten, but about one magnetic run in fifty ended in another state."}, "notes": ["The moments are spins alone, and a site's is that within a sphere whose radius is about 0.4 of its atom's shortest bond.", "A label such as Ag1 counts that element's sites, in the structure's order.", "Moments that are too large can reverse the polarisation's sign, as they do in iron.", "r²SCAN puts the magnetic metals Cr, Fe and Co too low in energy beside many of their compounds, so one that has been made can seem unstable, most of all where that element is among its competing phases.", "In our tests r²SCAN made most magnetic metals' net moments too large, a few by over half. A weak moment can be several times too large, and even a large one may not be real."], "caution": "Some of these results are doubtful; see the notes after them.", "values": {"magnetic_order": "ferromagnetic", "kind_of_order_is_decided_in_this_method": true, "net_moment_μB_per_formula_unit": 4.65, "magnetisation_T": 0.35, "site_moments_μB": {"Cr": 3.99, "Ag1": 0.03}, "spin_polarisation_at_fermi_level_percent": -16, "list_of_orders": [{"order": "parallel spins", "energy_meV_per_magnetic_atom": 0}, {"order": "spins opposed in half of the Cr–Cr pairs at 4.08 Å and 1/4 at 6.49 Å", "energy_meV_per_magnetic_atom": 25}, {"order": "spins opposed in all of the Cr–Cr pairs at 4.08 Å and half at 6.49 Å", "energy_meV_per_magnetic_atom": 31}, {"order": "spins opposed in none of the Cr–Cr pairs at 4.08 Å and all at 6.49 Å", "energy_meV_per_magnetic_atom": 44}]}, "structure": {"cell": {"a": 8.701, "c": 4.094}, "sites": [["Cr", "2a", 0, 0, 0], ["Ag", "8h", 0.3341, 0.3341, 0], ["Ag", "8i", 0.3325, 0, 0]], "relaxed_in": "r²SCAN", "starting_structure": "a calculated one from the Alexandria database"}, "ground_state": {"method": "r²SCAN", "program": "dft", "energy_above_hull_meV_per_atom": 74}, "notes_on_the_results": {"notes": ["By their coarse meshes of k-points, the list's energies can be several meV off.", "The polarisation is averaged over about 0.1 eV, and is negative since it favours the minority spin.", "This is the lowest state found from five collinear starts. The list's distances and energies, per Cr, are from rougher runs with fewer k-points, on the structure relaxed from parallel spins. With the two compared states relaxed and with the full k-points, the best other state of short period (spins opposed in all of the pairs at 4.08 Å and half at 6.49 Å) lies 40 meV per Cr higher. An order that turns over less often, as with two layers up and two down, or unevenly, as with one spin in four, lies closer to parallel spins, at +25 meV per Cr in the rougher runs, but isn't counted as the best other state. The list leaves out further states, from +52 up."]}}